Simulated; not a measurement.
{"property": "how strain changes a hop's barrier", "host": "monoclinic ZrO2", "formula": "ZrO2", "defect": "an interstitial Ge", "symbol": "Ge_i", "method": "Plane-wave PAW DFT, in a supercell of 144 sites with one k-point away from Γ, Gaussian smearing of 0.01 eV and no symmetry, at 0 K and without vibrations, dispersion or spin–orbit coupling. The starts are the lowest form and the highest saddle of the lowest path for long-range travel that a search with elastic bands had found in r²SCAN, without strain and with an older build. r²SCAN relaxed the atoms to 0.005 eV/Å without strain, and to 0.01 at each strain of the series. The saddle, to twice those forces, came from a minimum-mode search that tested its curvature and order once but not its ends, and was mostly followed by relaxations across that mode and our own Newton steps along it. HSE06 and PBEsol each moved the atoms again, without strain. Each method has its own lattice and elastic constants, and its cutoff's middle is 570 eV in r²SCAN, 510 eV in HSE06 and 510 eV in PBEsol. Each relaxed cell was searched for lower electronic states. A strained one starts from the unstrained structure and magnetic order, so another form may come lower under strain. Dipoles come from the stress less the perfect supercell's, averaged over the defect's own symmetry. Charged formation energies have Kumagai and Oba's correction, with r²SCAN's static permittivity and its slope in the strain. Their dipoles take the band edge's own slope, in place of the program's estimated offset. A barrier is a plain difference of energies.", "known_error": "This kind missed its check against measurements. The main methods missed five measured migration volumes, all small, by 93% of their mean size on average. Only one was in a host with a gap, germanium, where r²SCAN has the right sign but over twice the size. No saddle's anisotropy was checked. A migration volume can depend on the supercell's size, mostly in oxides and Ge. In r²SCAN a larger supercell changed 13 of 77 migration volumes by over 10% and 0.5 Å³, with a median of 19% among those. Ten of them were among the 32 in oxides, and two among the five in Ge.", "definitions": "Strain and stress are positive in tension. The conventional cell's a lies along x and its b in the plane of x and y, and tensors are listed as xx, yy, zz, yz, xz and xy. The elastic dipole is minus the formation energy's slope in the strain, with the atoms' chemical potentials fixed. The relaxation volume is that energy's slope in the pressure, where 1 Å³ is 6.24 meV/GPa. It's the crystal's change of volume at a fixed number of sites. An atom's listed neighbours are only its nearest, and may leave out bonds that are over about a tenth longer. A charged defect's values depend on where its electrons go, and have the Fermi level tied to the valence band's top unless they name the conduction band. Where a strain splits either edge, dipoles and slopes take its mean. The barrier is the saddle's energy over the lowest form's, which needn't lie beside it, and leaves out the defect's formation. The migration dipole is the saddle's less the mean over the lowest form's orientations, and a positive migration volume means that pressure raises the barrier. Under biaxial strain the crystal is a film on the named plane with a free face, and under uniaxial stress a bar along the named direction with free sides, both by linear elasticity.", "notes": ["Another path's top lay within 0.15 eV of this saddle, and could come lower under strain.", "This charge needn't be the stable one at a given Fermi level.", "Without strain, one such path runs only within one plane, or any equivalent one, and the search found none as low that spreads further.", "In r²SCAN the correction for the charge's images gives +3 Å³ of the relaxation volume of the lowest form, which is less sure for that.", "In r²SCAN the correction for the charge's images gives +3 Å³ of the relaxation volume of the saddle, which is less sure for that."], "host_crystal": {"space_group": "P2_1/c", "a_b_c_Å": {"r²SCAN": [5.153, 5.225, 5.33], "HSE06": [5.15, 5.197, 5.323], "PBEsol": [5.128, 5.211, 5.296]}, "β_in_r²SCAN_degrees": 99.4, "volume_per_atom_Å3": {"r²SCAN": 11.8, "HSE06": 11.71, "PBEsol": 11.63}, "bulk_modulus_GPa": {"r²SCAN": 176, "HSE06": 203, "PBEsol": 170}, "elastic_constants_in_r²SCAN_GPa": {"C11": 320, "C12": 175, "C13": 88, "C15": 48, "C22": 399, "C23": 166, "C25": -6, "C33": 248, "C35": 9, "C44": 86, "C46": -10, "C55": 89, "C66": 130}, "band_gap_eV": {"r²SCAN": 4.15, "HSE06": 5.3, "PBEsol": 3.59}, "gap_under_pressure_meV_per_GPa": {"r²SCAN": 0.8, "HSE06": -3.6, "PBEsol": 6.0}}, "lowest_form": {"charge": 4, "net_spin_μB": 0, "structure_in_r²SCAN": {"point_group_within_0.1_Å": "1", "in_words": "One Ge lies between the sites, with 5 O at 1.80 to 1.88 Å. The host's other largest moves are Zr by 0.47 Å, O by 0.46 Å and Zr by 0.36 Å.", "nearest_atoms_Å": ["Ge 0.00 0.00 0.00", "O 0.82 -1.42 -0.74", "O 0.22 0.92 -1.54", "O 0.39 -0.58 1.70", "O -1.68 -0.77 0.10", "O -0.18 1.69 0.80", "Zr -1.72 0.56 1.91", "Zr 2.30 0.00 -1.60"]}, "Bader_charges_and_volumes_in_r²SCAN": "Ge +2.42 e and 6.6 Å³; the perfect host's O -1.34 e and 12.7 Å³; the perfect host's Zr +2.69 e and 10.0 Å³", "elastic_dipole_eV": {"r²SCAN": [6.2, 21.6, 13.7, 0.3, -3.1, -8.8], "HSE06": [9.1, 21.5, 19.7, 0.6, -3.8, -8.7], "PBEsol": [4.1, 21.6, 11.2, 0.1, -2.0, -8.5]}, "relaxation_volume_Å3": {"r²SCAN": 10.5, "HSE06": 13.0, "PBEsol": 8.6}, "relaxation_volume_with_the_Fermi_level_at_the_conduction_band_Å3": {"r²SCAN": 11.0, "HSE06": 10.7, "PBEsol": 12.4}}, "saddle": {"charge": 4, "net_spin_μB": 0, "structure_in_r²SCAN": {"point_group_within_0.1_Å": "1", "in_words": "One Ge lies between the sites, with 3 O at 1.70 to 1.73 Å and 1 O at 1.90 Å. The host's other largest moves are Zr by 0.45 Å, Zr by 0.43 Å, O by 0.41 Å and O by 0.39 Å.", "nearest_atoms_Å": ["Ge 0.00 0.00 0.00", "O 0.70 -0.62 1.42", "O -1.71 -0.17 -0.13", "O 1.06 0.59 -1.23", "O 0.01 1.80 0.60", "Zr -0.84 1.85 -1.63", "O 0.36 -1.89 -1.75", "Zr -1.38 -1.79 1.53"]}, "Bader_charges_and_volumes_in_r²SCAN": "Ge +2.32 e and 7.0 Å³", "elastic_dipole_eV": {"r²SCAN": [5.7, 33.6, 11.8, -9.7, 6.9, 7.0], "HSE06": [9.0, 34.5, 19.0, -10.1, 5.6, 7.3], "PBEsol": [5.5, 33.3, 11.3, -9.0, 7.7, 6.8]}, "relaxation_volume_Å3": {"r²SCAN": 7.0, "HSE06": 12.6, "PBEsol": 6.5}, "relaxation_volume_with_the_Fermi_level_at_the_conduction_band_Å3": {"r²SCAN": 7.5, "HSE06": 10.3, "PBEsol": 10.3}}, "hop": {"largest_moves_between_its_ends": "Ge by (-0.5, 1.5, 0.8) Å", "barrier_eV": {"r²SCAN": 2.61, "HSE06": 2.77, "PBEsol": 2.55}, "migration_dipole_eV": {"r²SCAN": [-0.4, 12.0, -2.0, -9.7, 10.0, 7.0], "HSE06": [-0.1, 12.9, -0.8, -10.1, 9.4, 7.3], "PBEsol": [1.4, 11.6, 0.1, -9.0, 9.7, 6.8]}, "migration_volume_Å3": {"r²SCAN": -3.6, "HSE06": -0.4, "PBEsol": -2.1}, "slopes_of_the_barrier": {"meV_per_%_of_biaxial_strain": {"(0 0 1)": {"r²SCAN": -99, "HSE06": -96, "PBEsol": -97}}, "meV_per_%_of_strain_under_uniaxial_stress": {"[1 0 0]": {"r²SCAN": 110, "HSE06": 99, "PBEsol": 89}}}, "classical_rates_with_an_assumed_prefactor_of_1e13_per_s": {"at_400_°C": {"log10_of_hops_per_s": {"r²SCAN": -6.5, "HSE06": -7.7, "PBEsol": -6.1}, "factor_at_1_GPa_of_pressure": {"r²SCAN": 1.5, "HSE06": 1.0, "PBEsol": 1.2}, "range_of_the_methods_in_decades": 1.7}}}, "agreement_of_the_methods": "Each of the defect's volumes and slopes has 3 methods. Of the 7 that aren't close to zero, they agree on every sign, and their range is a median 28% of the largest size.", "series_in_r²SCAN": {"hydrostatic_pressure": {"volume_change_%": [-1.5, 0.0, 1.5], "pressure_GPa": [2.44, 0.0, -2.84], "lowest_form": {"mean_distance_from_Ge_to_its_5_nearest_O_Å": [1.833, 1.835, 1.837]}, "saddle": {"mean_distance_from_Ge_to_its_4_nearest_O_Å": [1.748, 1.761, 1.775]}, "barrier_eV": [2.544, 2.606, 2.655]}, "biaxial_strain_on_(0 0 1)": {"strain_%": [-2.0, -1.0, 0.0, 1.0, 2.0], "stress_GPa": [-7.99, -4.03, 0.0, 3.92, 7.67], "volume_change_per_unit_strain": 0.99, "lowest_form": {"mean_distance_from_Ge_to_its_5_nearest_O_Å": [1.832, 1.833, 1.835, 1.836, 1.837]}, "saddle": {"mean_distance_from_Ge_to_its_4_nearest_O_Å": [1.761, 1.76, 1.761, 1.761, 1.761]}, "barrier_eV": [2.796, 2.702, 2.606, 2.502, 2.384]}, "uniaxial_stress_along_[1 0 0]": {"strain_%": [-1.0, 0.0, 1.0], "stress_GPa": [-2.08, 0.0, 2.22], "volume_change_per_unit_strain": 0.52, "lowest_form": {"mean_distance_from_Ge_to_its_5_nearest_O_Å": [1.836, 1.835, 1.834]}, "saddle": {"mean_distance_from_Ge_to_its_4_nearest_O_Å": [1.756, 1.761, 1.766]}, "barrier_eV": [2.493, 2.606, 2.714]}}, "run_times": ["r²SCAN relaxation and search for lower states of the perfect supercell, in the DFT code (144 atoms): 147 s on 8 vCPUs (AMD EPYC).", "r²SCAN relaxation and search for lower states, in the DFT code (145 atoms): 339 s on 8 vCPUs (AMD EPYC).", "r²SCAN relaxations and searches for lower states under strain of the perfect supercell, in the DFT code, 3 runs (144 atoms): 333 to 593 s each on 8 vCPUs (AMD EPYC).", "r²SCAN relaxations and searches for lower states under strain, in the DFT code (145 atoms): 1,861 s on 8 vCPUs (AMD EPYC).", "r²SCAN saddle search and search for lower states, in the DFT code (145 atoms): 900 s on 8 vCPUs (AMD EPYC).", "r²SCAN saddle searches and searches for lower states under strain, in the DFT code (145 atoms): 2,678 s on 8 vCPUs (AMD EPYC).", "HSE06 relaxation and search for lower states of the perfect supercell, in the DFT code (144 atoms): 37 s on one H200.", "HSE06 relaxation and search for lower states, in the DFT code (145 atoms): 30 s on one H200.", "HSE06 saddle search and search for lower states, in the DFT code (145 atoms): 43 s on one H200.", "PBEsol relaxation and search for lower states of the perfect supercell, in the DFT code (144 atoms): 89 s on 8 vCPUs (AMD EPYC).", "PBEsol relaxation and search for lower states, in the DFT code (145 atoms): 113 s on 8 vCPUs (AMD EPYC).", "PBEsol saddle search and search for lower states, in the DFT code (145 atoms): 172 s on 8 vCPUs (AMD EPYC)."]}